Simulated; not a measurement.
{"material": "amorphous Er₀.₈Ti₀.₂O₀.₉₇N₀.₄₂ on Ge", "family": "amorphous insulators on silicon, germanium and other cubic channels", "design": {"channel": "Ge", "host": "Er", "guest": "Ti", "share": 0.2, "nitrogen": 0.3}, "what": "one periodic stack of amorphous Er₀.₈Ti₀.₂O₀.₉₇N₀.₄₂ and Ge(001), with two interfaces", "formula": "Er43Ti11Ge88N27O62", "method": "A stack is periodic, with two abrupt interfaces on Ge(001), and has no native oxide, interlayer, hydrogen or fixed charge. The insulator has just enough extra anions to take the electrons of the faces' cut bonds. The insulator was melted and quenched between the faces by the learned potential PET-MAD, with every mass set to 25 u, under restraints that keep the channel whole, its back bonds free of anions, the anions apart and the film unpolarised. Then r²SCAN relaxed it for up to about eight steps at one k-point, with the channel's inner planes held, and lined up the two sides by the potentials at their atoms. The insulator's edges are medians over 6 cells of the glass alone, which PET-MAD quenched and r²SCAN relaxed. They are from PBE0 with 1/ε∞ of exact exchange, in one snapshot of PET-MAD's zero-point and 300 K vibrations. The channel's edges are HSE06's at r²SCAN's lattice, with the valence edge raised as spin–orbit coupling raises r²SCAN's. The code is our DFT code, but for the channel's lattice and spin–orbit shift and the glass's ε∞, which are VASP's.", "check_against_measurements": {"summary": "This method failed its check, against internal photoemission from one group on 12 channels and photoemission from seven groups on silicon. Between channels, a change in the insulator's conduction edge over the channel's valence edge was 0.68 eV off (root mean square), where 0.5 was allowed and predicting no change gives 0.70. A change of insulator was 0.69 eV off for electrons, against 0.64, and 0.87 for holes, against 0.92. Without silica, both were about twice as far off as predicting no change. Against internal photoemission, the conduction edges of insulators other than silica lay 0.5 eV too low on silicon, on average, and 0.5 eV too high on germanium. Barriers for holes were 0.7 eV too high on average, and Al₂O₃'s and HfO₂'s on silicon 0.9 to 2.3 eV too high. Nine of the alloy channels weren't compared, SiGe among them. The channel's gap, which the barrier for electrons subtracts, is unchecked, as are the density, the permittivity and the bonds.", "properties": {}}, "known_limit": "Where our DFT code holds a lanthanide's 4f shell in the core, it uses pslibrary's PAW files with an added f projector. That projector was set by agreement with VASP, so a repeat in VASP isn't wholly independent.", "caveats": ["The potential feels no long-range field, and it sets where the ions near the interface end up, and so the interface's dipole. Melting eight pairs again in r²SCAN moved their mean barriers by up to 0.7 eV, and the standard errors leave that out.", "A stack has a gap if r²SCAN gives it over 0.3 eV at its one k-point. The others are averaged in, and the mean is unsound if they are the majority.", "The learned potential treated Er as Y. DFT has Er with its 4f shell in the core, so the edges leave out any 4f levels.", "By our own rule, a cell is partly crystallised if its cations' strongest Bragg peak is over half a perfect crystal's. Glassy ones have 0.15 to 0.4 of it, and some lie between.", "The hybrid's gaps of these glasses can miss those of real films by about 2 eV either way. Silica's is 9.9 eV against a measured 8.9 (Afanas'ev and Stesmans, 2000)."], "this_stack": {"electron_barrier_ev": 1.924, "hole_barrier_ev": 1.625, "r2scan_gap_at_one_k_point_ev": 0.616}, "mean_of_all_stacks": {"electron_barrier_ev": null, "hole_barrier_ev": null, "percent_with_a_gap": 40.0}, "partly_crystallised": false, "strongest_bragg_peak_of_the_cations": 0.285, "mean_atom_of_the_channel_faces": {"bonds_to_insulator_anions": 1.875, "bonds_to_insulator_cations": 0.0, "bonds_along_the_face": 0.0, "share_with_under_four_bonds": 0.125}, "largest_force_left_ev_angstrom": 0.048, "quench_ps": 13.8, "structure_from_learned_potential": {"lattice_angstrom": [[11.361, 0.0, 0.0], [0.0, 11.361, 0.0], [0.0, 0.0, 32.667]], "sites_fractional": [["Ge", 0.0205, 0.0257, 0.4399], ["Ge", 0.2299, 0.24, 0.441], ["Ge", 0.0164, 0.5192, 0.4465], ["Ge", 0.228, 0.7168, 0.4379], ["Ge", 0.5407, 0.0285, 0.4238], ["Ge", 0.7429, 0.2216, 0.4326], ["Ge", 0.5515, 0.5005, 0.4366], ["Ge", 0.7573, 0.7193, 0.4367], ["Ge", 0.1242, 0.3854, 0.3966], ["Ge", 0.3751, 0.1366, 0.3916], ["Ge", 0.1284, 0.8751, 0.3965], ["Ge", 0.3844, 0.6132, 0.3954], ["Ge", 0.6408, 0.3664, 0.3882], ["Ge", 0.8888, 0.1222, 0.3895], ["Ge", 0.6435, 0.8657, 0.3899], ["Ge", 0.8956, 0.6183, 0.3911], ["Ge", 0.0067, 0.258, 0.3491], ["Ge", 0.2529, 0.0007, 0.3502], ["Ge", 0.0046, 0.757, 0.3489], ["Ge", 0.2531, 0.4983, 0.35], ["Ge", 0.5001, 0.2539, 0.3471], ["Ge", 0.7571, 0.0009, 0.3473], ["Ge", 0.5011, 0.7491, 0.3495], ["Ge", 0.7588, 0.504, 0.3477], ["Ge", 0.125, 0.125, 0.3043], ["Ge", 0.375, 0.375, 0.3043], ["Ge", 0.125, 0.625, 0.3043], ["Ge", 0.375, 0.875, 0.3043], ["Ge", 0.625, 0.125, 0.3043], ["Ge", 0.875, 0.375, 0.3043], ["Ge", 0.625, 0.625, 0.3043], ["Ge", 0.875, 0.875, 0.3043], ["Ge", 0.0, 0.0, 0.2608], ["Ge", 0.25, 0.25, 0.2608], ["Ge", 0.0, 0.5, 0.2608], ["Ge", 0.25, 0.75, 0.2608], ["Ge", 0.5, 0.0, 0.2608], ["Ge", 0.75, 0.25, 0.2608], ["Ge", 0.5, 0.5, 0.2608], ["Ge", 0.75, 0.75, 0.2608], ["Ge", 0.125, 0.375, 0.2174], ["Ge", 0.375, 0.125, 0.2174], ["Ge", 0.125, 0.875, 0.2174], ["Ge", 0.375, 0.625, 0.2174], ["Ge", 0.625, 0.375, 0.2174], ["Ge", 0.875, 0.125, 0.2174], ["Ge", 0.625, 0.875, 0.2174], ["Ge", 0.875, 0.625, 0.2174], ["Ge", 0.0, 0.25, 0.1739], ["Ge", 0.25, 0.0, 0.1739], ["Ge", 0.0, 0.75, 0.1739], ["Ge", 0.25, 0.5, 0.1739], ["Ge", 0.5, 0.25, 0.1739], ["Ge", 0.75, 0.0, 0.1739], ["Ge", 0.5, 0.75, 0.1739], ["Ge", 0.75, 0.5, 0.1739], ["Ge", 0.125, 0.125, 0.1304], ["Ge", 0.375, 0.375, 0.1304], ["Ge", 0.125, 0.625, 0.1304], ["Ge", 0.375, 0.875, 0.1304], ["Ge", 0.625, 0.125, 0.1304], ["Ge", 0.875, 0.375, 0.1304], ["Ge", 0.625, 0.625, 0.1304], ["Ge", 0.875, 0.875, 0.1304], ["Ge", 0.9996, 0.0016, 0.0885], ["Ge", 0.2453, 0.2551, 0.0846], ["Ge", 0.0008, 0.5045, 0.0866], ["Ge", 0.2553, 0.7414, 0.085], ["Ge", 0.4995, 0.0023, 0.085], ["Ge", 0.753, 0.2462, 0.0849], ["Ge", 0.5048, 0.4993, 0.0854], ["Ge", 0.743, 0.7561, 0.0842], ["Ge", 0.1438, 0.4057, 0.0414], ["Ge", 0.3652, 0.1187, 0.0407], ["Ge", 0.1177, 0.871, 0.0475], ["Ge", 0.3991, 0.632, 0.0384], ["Ge", 0.6326, 0.3755, 0.0406], ["Ge", 0.8946, 0.1328, 0.042], ["Ge", 0.6318, 0.8975, 0.0367], ["Ge", 0.8667, 0.6219, 0.0436], ["Ge", 0.0069, 0.2846, 0.0024], ["Ge", 0.2499, 0.9668, 0.9999], ["Ge", 0.9699, 0.7718, 0.0029], ["Ge", 0.2972, 0.5008, 0.9886], ["Ge", 0.4744, 0.2709, 0.0042], ["Ge", 0.7892, 0.0157, 0.9888], ["Ge", 0.4883, 0.7921, 0.9926], ["Ge", 0.7764, 0.4798, 0.995], ["O", 0.7042, 0.8725, 0.8777], ["Er", 0.5387, 0.7189, 0.5844], ["Er", 0.5438, 0.3265, 0.6257], ["N", 0.708, 0.2498, 0.7488], ["N", 0.1203, 0.137, 0.4611], ["Er", 0.2144, 0.7669, 0.9362], ["Er", 0.3325, 0.9502, 0.7559], ["Er", 0.7499, 0.8782, 0.6416], ["O", 0.085, 0.8981, 0.6283], ["O", 0.3473, 0.7311, 0.5898], ["N", 0.1946, 0.7905, 0.766], ["O", 0.1898, 0.5331, 0.8034], ["O", 0.4154, 0.512, 0.7567], ["Ti", 0.3974, 0.3903, 0.5165], ["N", 0.3435, 0.8479, 0.9828], ["Er", 0.2792, 0.3588, 0.7804], ["O", 0.988, 0.3961, 0.5318], ["Er", 0.5096, 0.8025, 0.8716], ["Er", 0.2202, 0.7938, 0.8337], ["N", 0.9269, 0.7075, 0.7751], ["O", 0.7507, 0.898, 0.7077], ["N", 0.363, 0.3521, 0.9792], ["Er", 0.8283, 0.2144, 0.6166], ["O", 0.9754, 0.9678, 0.8603], ["Er", 0.5031, 0.0405, 0.5975], ["Er", 0.4979, 0.7659, 0.4751], ["O", 0.1246, 0.2522, 0.8079], ["N", 0.9587, 0.4107, 0.6228], ["O", 0.9394, 0.3947, 0.8197], ["Er", 0.7658, 0.2989, 0.8121], ["O", 0.307, 0.7691, 0.483], ["O", 0.8195, 0.1274, 0.5444], ["Er", 0.0501, 0.0597, 0.8046], ["N", 0.2502, 0.5463, 0.9387], ["O", 0.0539, 0.7022, 0.7014], ["Er", 0.0312, 0.0638, 0.919], ["O", 0.8644, 0.6787, 0.8818], ["O", 0.2148, 0.3766, 0.5963], ["N", 0.6452, 0.1124, 0.4557], ["Ti", 0.2951, 0.1434, 0.6816], ["O", 0.7123, 0.9601, 0.7963], ["Er", 0.3207, 0.5425, 0.6072], ["Er", 0.8363, 0.6499, 0.7108], ["Er", 0.6514, 0.2322, 0.5358], ["O", 0.0852, 0.2206, 0.9598], ["O", 0.6765, 0.3261, 0.9251], ["O", 0.6213, 0.6257, 0.8791], ["O", 0.0316, 0.7971, 0.5435], ["O", 0.8638, 0.8721, 0.9742], ["O", 0.3133, 0.2048, 0.733], ["O", 0.7987, 0.2927, 0.4784], ["Er", 0.261, 0.5363, 0.8677], ["O", 0.06, 0.1465, 0.566], ["O", 0.5306, 0.4194, 0.484], ["O", 0.2248, 0.9882, 0.8122], ["N", 0.5355, 0.5389, 0.6193], ["O", 0.6484, 0.6532, 0.7168], ["O", 0.9277, 0.0187, 0.4842], ["O", 0.645, 0.1586, 0.8463], ["Er", 0.7928, 0.0407, 0.861], ["O", 0.7247, 0.3628, 0.6549], ["Er", 0.0493, 0.3531, 0.6823], ["O", 0.3122, 0.8756, 0.8879], ["N", 0.6439, 0.1704, 0.6046], ["Er", 0.5158, 0.2314, 0.7371], ["O", 0.0326, 0.7051, 0.9588], ["O", 0.3257, 0.0466, 0.5637], ["O", 0.3815, 0.675, 0.8432], ["N", 0.8396, 0.698, 0.6424], ["Er", 0.1966, 0.6859, 0.5329], ["O", 0.8117, 0.8755, 0.5637], ["O", 0.3362, 0.5308, 0.5345], ["N", 0.8921, 0.4555, 0.7214], ["O", 0.4027, 0.2184, 0.8933], ["O", 0.8831, 0.025, 0.6302], ["Ti", 0.8757, 0.7546, 0.5333], ["Er", 0.3837, 0.0826, 0.5048], ["Er", 0.9867, 0.972, 0.5752], ["Ti", 0.5628, 0.0546, 0.8047], ["O", 0.5565, 0.0619, 0.5323], ["N", 0.1271, 0.6228, 0.4657], ["Er", 0.0129, 0.5158, 0.7749], ["Ti", 0.4996, 0.2847, 0.8511], ["O", 0.8261, 0.0958, 0.9402], ["Er", 0.9722, 0.2056, 0.5103], ["N", 0.4525, 0.2034, 0.8044], ["O", 0.281, 0.9818, 0.6895], ["O", 0.132, 0.6831, 0.8787], ["N", 0.1247, 0.5928, 0.5887], ["N", 0.544, 0.8647, 0.6303], ["Er", 0.509, 0.5488, 0.6911], ["O", 0.1533, 0.9597, 0.9551], ["O", 0.8738, 0.1361, 0.8042], ["O", 0.1127, 0.4049, 0.8845], ["N", 0.6466, 0.6149, 0.4581], ["O", 0.8501, 0.4268, 0.8931], ["N", 0.7324, 0.5602, 0.9504], ["O", 0.4613, 0.3028, 0.5578], ["Er", 0.7808, 0.5173, 0.6142], ["N", 0.1558, 0.1848, 0.6598], ["O", 0.4917, 0.3586, 0.689], ["N", 0.8865, 0.3654, 0.9754], ["Er", 0.7964, 0.7628, 0.8268], ["Er", 0.5214, 0.5567, 0.8155], ["O", 0.3278, 0.6261, 0.6718], ["Er", 0.7287, 0.9704, 0.5096], ["O", 0.1596, 0.1576, 0.8824], ["Er", 0.3274, 0.0587, 0.8622], ["O", 0.7394, 0.3852, 0.5629], ["O", 0.6242, 0.7192, 0.8024], ["Er", 0.0357, 0.7135, 0.6341], ["N", 0.3143, 0.2741, 0.4872], ["Er", 0.6031, 0.8271, 0.7457], ["Er", 0.8091, 0.0604, 0.7441], ["O", 0.5492, 0.7819, 0.9422], ["Er", 0.2422, 0.2945, 0.9251], ["O", 0.4535, 0.9487, 0.4605], ["Er", 0.989, 0.5698, 0.9107], ["O", 0.4195, 0.7963, 0.7241], ["Ti", 0.0403, 0.8051, 0.7475], ["N", 0.003, 0.9721, 0.7427], ["N", 0.4642, 0.9452, 0.8236], ["O", 0.5273, 0.0324, 0.7463], ["Er", 0.741, 0.7476, 0.9296], ["O", 0.8239, 0.6132, 0.5529], ["Ti", 0.0654, 0.4414, 0.5819], ["Ti", 0.6929, 0.4845, 0.8965], ["N", 0.816, 0.7892, 0.482], ["Ti", 0.0346, 0.3017, 0.8512], ["Ti", 0.7963, 0.326, 0.7064], ["Er", 0.2619, 0.6237, 0.7368], ["O", 0.9179, 0.2119, 0.881], ["Ti", 0.8259, 0.2889, 0.9266], ["Er", 0.0324, 0.0359, 0.676], ["N", 0.6232, 0.4056, 0.8449], ["O", 0.5812, 0.8126, 0.5277], ["O", 0.1587, 0.4473, 0.73], ["N", 0.9018, 0.2062, 0.6913], ["Er", 0.3654, 0.8207, 0.6577], ["Er", 0.2288, 0.1894, 0.5933], ["O", 0.3826, 0.4102, 0.8401], ["O", 0.3957, 0.1702, 0.6374], ["Er", 0.8157, 0.4693, 0.5094]]}, "structure_after_r2scan": {"lattice_angstrom": [[11.361, 0.0, 0.0], [0.0, 11.361, 0.0], [0.0, 0.0, 32.667]], "sites_fractional": [["Ge", 0.0047, 0.0259, 0.439], ["Ge", 0.2185, 0.2322, 0.4441], ["Ge", 0.0079, 0.5165, 0.4502], ["Ge", 0.2198, 0.7121, 0.4423], ["Ge", 0.5315, 0.0301, 0.4294], ["Ge", 0.7325, 0.2217, 0.4383], ["Ge", 0.5315, 0.5191, 0.4317], ["Ge", 0.7483, 0.7208, 0.4394], ["Ge", 0.1174, 0.384, 0.3964], ["Ge", 0.3688, 0.1344, 0.3923], ["Ge", 0.1219, 0.8725, 0.3989], ["Ge", 0.3702, 0.6202, 0.3933], ["Ge", 0.6344, 0.3702, 0.3919], ["Ge", 0.8755, 0.1273, 0.3904], ["Ge", 0.6379, 0.8709, 0.3915], ["Ge", 0.889, 0.6173, 0.3922], ["Ge", 0.0025, 0.2557, 0.3494], ["Ge", 0.2482, 0.997, 0.3512], ["Ge", 0.0018, 0.7536, 0.3499], ["Ge", 0.2471, 0.4957, 0.3494], ["Ge", 0.4992, 0.2528, 0.3487], ["Ge", 0.7528, 0.0011, 0.3475], ["Ge", 0.4983, 0.7506, 0.3501], ["Ge", 0.7554, 0.5006, 0.3488], ["Ge", 0.125, 0.125, 0.3043], ["Ge", 0.375, 0.375, 0.3043], ["Ge", 0.125, 0.625, 0.3043], ["Ge", 0.375, 0.875, 0.3043], ["Ge", 0.625, 0.125, 0.3043], ["Ge", 0.875, 0.375, 0.3043], ["Ge", 0.625, 0.625, 0.3043], ["Ge", 0.875, 0.875, 0.3043], ["Ge", 0.0, 0.0, 0.2608], ["Ge", 0.25, 0.25, 0.2608], ["Ge", 0.0, 0.5, 0.2608], ["Ge", 0.25, 0.75, 0.2608], ["Ge", 0.5, 0.0, 0.2608], ["Ge", 0.75, 0.25, 0.2608], ["Ge", 0.5, 0.5, 0.2608], ["Ge", 0.75, 0.75, 0.2608], ["Ge", 0.125, 0.375, 0.2174], ["Ge", 0.375, 0.125, 0.2174], ["Ge", 0.125, 0.875, 0.2174], ["Ge", 0.375, 0.625, 0.2174], ["Ge", 0.625, 0.375, 0.2174], ["Ge", 0.875, 0.125, 0.2174], ["Ge", 0.625, 0.875, 0.2174], ["Ge", 0.875, 0.625, 0.2174], ["Ge", 0.0, 0.25, 0.1739], ["Ge", 0.25, 0.0, 0.1739], ["Ge", 0.0, 0.75, 0.1739], ["Ge", 0.25, 0.5, 0.1739], ["Ge", 0.5, 0.25, 0.1739], ["Ge", 0.75, 0.0, 0.1739], ["Ge", 0.5, 0.75, 0.1739], ["Ge", 0.75, 0.5, 0.1739], ["Ge", 0.125, 0.125, 0.1304], ["Ge", 0.375, 0.375, 0.1304], ["Ge", 0.125, 0.625, 0.1304], ["Ge", 0.375, 0.875, 0.1304], ["Ge", 0.625, 0.125, 0.1304], ["Ge", 0.875, 0.375, 0.1304], ["Ge", 0.625, 0.625, 0.1304], ["Ge", 0.875, 0.875, 0.1304], ["Ge", 1.0, 0.9996, 0.0891], ["Ge", 0.2458, 0.2546, 0.0845], ["Ge", 0.0007, 0.5031, 0.0869], ["Ge", 0.2558, 0.7404, 0.0853], ["Ge", 0.4992, 0.001, 0.0847], ["Ge", 0.7512, 0.2455, 0.0854], ["Ge", 0.5026, 0.4997, 0.0857], ["Ge", 0.7432, 0.7553, 0.0842], ["Ge", 0.1397, 0.4013, 0.0408], ["Ge", 0.3595, 0.1111, 0.0403], ["Ge", 0.1139, 0.8652, 0.0481], ["Ge", 0.3935, 0.6274, 0.0375], ["Ge", 0.6283, 0.3739, 0.0415], ["Ge", 0.8932, 0.1296, 0.0433], ["Ge", 0.628, 0.892, 0.0357], ["Ge", 0.8633, 0.6162, 0.044], ["Ge", 0.0021, 0.2786, 0.0032], ["Ge", 0.2428, 0.9565, 0.9997], ["Ge", 0.9689, 0.7622, 0.0035], ["Ge", 0.2871, 0.4974, 0.9883], ["Ge", 0.4604, 0.274, 0.0077], ["Ge", 0.7937, 0.0051, 0.9916], ["Ge", 0.4841, 0.7857, 0.9917], ["Ge", 0.7697, 0.4751, 0.9955], ["O", 0.7042, 0.8599, 0.8779], ["Er", 0.5265, 0.7088, 0.5889], ["Er", 0.5407, 0.3213, 0.6314], ["N", 0.6973, 0.2314, 0.7513], ["N", 0.1021, 0.1359, 0.4615], ["Er", 0.2112, 0.7616, 0.936], ["Er", 0.3261, 0.9318, 0.758], ["Er", 0.7424, 0.8609, 0.6463], ["O", 0.0678, 0.8796, 0.6346], ["O", 0.3378, 0.7196, 0.5945], ["N", 0.1858, 0.7737, 0.7694], ["O", 0.1783, 0.5133, 0.8066], ["O", 0.402, 0.5037, 0.759], ["Ti", 0.3863, 0.3889, 0.5158], ["N", 0.3388, 0.8411, 0.9823], ["Er", 0.2717, 0.3488, 0.7827], ["O", 0.9976, 0.3687, 0.5379], ["Er", 0.5082, 0.7914, 0.871], ["Er", 0.2213, 0.7858, 0.8356], ["N", 0.9132, 0.6914, 0.7785], ["O", 0.7415, 0.8876, 0.711], ["N", 0.3493, 0.3465, 0.9801], ["Er", 0.8201, 0.1996, 0.6225], ["O", 0.9723, 0.966, 0.8617], ["Er", 0.503, 0.0305, 0.603], ["Er", 0.4862, 0.7743, 0.4801], ["O", 0.1182, 0.2406, 0.8109], ["N", 0.9586, 0.3993, 0.6289], ["O", 0.9275, 0.385, 0.8206], ["Er", 0.7568, 0.2849, 0.8125], ["O", 0.3009, 0.7552, 0.4879], ["O", 0.8252, 0.1056, 0.5515], ["Er", 0.0457, 0.0503, 0.8063], ["N", 0.2433, 0.5499, 0.939], ["O", 0.0452, 0.6845, 0.7062], ["Er", 0.0246, 0.0561, 0.9193], ["O", 0.8629, 0.6667, 0.8855], ["O", 0.2149, 0.3614, 0.6037], ["N", 0.6305, 0.1173, 0.4621], ["Ti", 0.2843, 0.1294, 0.6852], ["O", 0.7039, 0.9525, 0.7975], ["Er", 0.3137, 0.5326, 0.6122], ["Er", 0.8255, 0.6332, 0.7151], ["Er", 0.6603, 0.2155, 0.5434], ["O", 0.0762, 0.2155, 0.9595], ["O", 0.6773, 0.318, 0.9238], ["O", 0.6325, 0.6248, 0.878], ["O", 0.0252, 0.785, 0.5481], ["O", 0.8587, 0.8592, 0.9763], ["O", 0.305, 0.202, 0.7345], ["O", 0.7967, 0.2805, 0.4851], ["Er", 0.2556, 0.5271, 0.8679], ["O", 0.0666, 0.1143, 0.5675], ["O", 0.4841, 0.4488, 0.4775], ["O", 0.2199, 0.9779, 0.8141], ["N", 0.5195, 0.5261, 0.6235], ["O", 0.6401, 0.6399, 0.7226], ["O", 0.9093, 0.0148, 0.4827], ["O", 0.6417, 0.1498, 0.8466], ["Er", 0.7875, 0.0261, 0.8583], ["O", 0.7202, 0.3547, 0.6577], ["Er", 0.0399, 0.3347, 0.6868], ["O", 0.3104, 0.8665, 0.8891], ["N", 0.6379, 0.1633, 0.611], ["Er", 0.5065, 0.2156, 0.7381], ["O", 0.0308, 0.6982, 0.959], ["O", 0.3381, 0.0541, 0.5672], ["O", 0.3772, 0.6637, 0.8452], ["N", 0.8322, 0.6823, 0.6479], ["Er", 0.1928, 0.6751, 0.539], ["O", 0.8049, 0.8591, 0.5678], ["O", 0.3181, 0.5164, 0.5419], ["N", 0.8821, 0.4406, 0.7255], ["O", 0.3972, 0.2093, 0.8938], ["O", 0.8709, 0.0106, 0.6353], ["Ti", 0.8706, 0.7395, 0.537], ["Er", 0.408, 0.1043, 0.5117], ["Er", 0.9752, 0.9543, 0.5817], ["Ti", 0.5549, 0.046, 0.8054], ["O", 0.5713, 0.0451, 0.5402], ["N", 0.1187, 0.6179, 0.4699], ["Er", 0.004, 0.5034, 0.7767], ["Ti", 0.4951, 0.2776, 0.8519], ["O", 0.8239, 0.0833, 0.9436], ["Er", 0.9733, 0.1814, 0.5155], ["N", 0.4474, 0.1981, 0.8053], ["O", 0.2787, 0.9665, 0.6934], ["O", 0.1295, 0.6767, 0.8788], ["N", 0.1172, 0.5808, 0.5939], ["N", 0.5384, 0.8513, 0.6349], ["Er", 0.4993, 0.5416, 0.6951], ["O", 0.1431, 0.9491, 0.9557], ["O", 0.869, 0.1256, 0.8053], ["O", 0.1106, 0.3954, 0.8863], ["N", 0.6169, 0.6382, 0.453], ["O", 0.8557, 0.4225, 0.8965], ["N", 0.717, 0.5515, 0.9513], ["O", 0.4745, 0.2837, 0.5472], ["Er", 0.7859, 0.5019, 0.6184], ["N", 0.1428, 0.1657, 0.6629], ["O", 0.4963, 0.3533, 0.6938], ["N", 0.8772, 0.357, 0.9781], ["Er", 0.7795, 0.7356, 0.831], ["Er", 0.5103, 0.5471, 0.815], ["O", 0.3195, 0.6163, 0.676], ["Er", 0.7315, 0.9591, 0.5146], ["O", 0.1616, 0.1417, 0.8864], ["Er", 0.3233, 0.0478, 0.8637], ["O", 0.7511, 0.3657, 0.5697], ["O", 0.6047, 0.715, 0.8058], ["Er", 0.0261, 0.6964, 0.64], ["N", 0.2974, 0.2707, 0.4903], ["Er", 0.5966, 0.8169, 0.7483], ["Er", 0.804, 0.0473, 0.7465], ["O", 0.5468, 0.7761, 0.9414], ["Er", 0.2352, 0.2812, 0.9247], ["O", 0.4455, 0.9574, 0.4682], ["Er", 0.9961, 0.5652, 0.9113], ["O", 0.4155, 0.7841, 0.7275], ["Ti", 0.0303, 0.7898, 0.7514], ["N", 0.9949, 0.958, 0.746], ["N", 0.4593, 0.9373, 0.8259], ["O", 0.5115, 0.0197, 0.7482], ["Er", 0.7367, 0.7384, 0.9303], ["O", 0.8289, 0.5944, 0.5569], ["Ti", 0.0679, 0.4269, 0.5884], ["Ti", 0.6972, 0.4795, 0.8961], ["N", 0.8088, 0.7781, 0.4865], ["Ti", 0.0249, 0.2966, 0.8522], ["Ti", 0.786, 0.3127, 0.7098], ["Er", 0.2471, 0.6077, 0.7384], ["O", 0.9147, 0.2023, 0.8826], ["Ti", 0.8256, 0.2823, 0.9276], ["Er", 0.0196, 0.0197, 0.6795], ["N", 0.6206, 0.4011, 0.8453], ["O", 0.5713, 0.7969, 0.5333], ["O", 0.1479, 0.434, 0.733], ["N", 0.8924, 0.1928, 0.6946], ["Er", 0.3614, 0.8077, 0.6623], ["Er", 0.2215, 0.1743, 0.5975], ["O", 0.3784, 0.4039, 0.8413], ["O", 0.389, 0.161, 0.6427], ["Er", 0.8388, 0.4432, 0.5182]]}, "definitions": "The barrier for holes is the channel's valence edge less the insulator's, and that for electrons is the insulator's conduction edge less the channel's. By our own rule, the glass's valence edge passes over one filled level for every 20 anions, which in oxides usually puts it 0.2 to 0.7 eV under the highest, and with nitrogen can put it further. Its conduction edge passes over up to as many empty levels that are spread over fewer than ten atoms.", "notes_on_the_results": {"why_null": "Most of this design's stacks have no gap, so charge can cross their interfaces and pin the line-up. The mean barriers are left null, as are those of each stack with no gap."}, "run_times": ["r²SCAN and HSE06 on the channel's crystal in our DFT code (8 atoms): 44 s on 16 vCPUs (Intel Xeon).", "melt, quench and vibrations of the glass with PET-MAD, 6 runs (103 atoms): 1,986 to 2,089 s each on 4 vCPUs (AMD EPYC).", "r²SCAN relaxation of the glass in our DFT code, 6 runs (103 atoms): 227 to 1,022 s each on 16 vCPUs (AMD EPYC, Intel Xeon).", "levels of the glass in our DFT code, once with HSE06 and twice with dielectric-dependent PBE0, 6 runs (103 atoms): 323 to 1,323 s each on 16 vCPUs (AMD EPYC, Intel Xeon).", "melt and quench of the insulator on the channel with PET-MAD, 10 runs (231 atoms): 591 to 1,296 s each on 16 vCPUs (AMD EPYC, Intel Xeon).", "r²SCAN relaxation of the stack in our DFT code, 10 runs (231 atoms): 467 to 836 s each on 16 vCPUs (AMD EPYC, Intel Xeon)."]}